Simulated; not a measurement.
{"material": "Ta(110) on YTaO₄(−111) (M′-fergusonite structure)", "family": "metal films on oxides and halides", "design": {"metal": "Ta(110)", "substrate": "YTaO4(-111)"}, "interface": "Ta(110) on YTaO₄(−111) (M′-fergusonite structure)", "metal_structure": "bcc", "model": "A clean film on a clean face, at 0 K. It is strained to a common cell with at least six of its atoms to a layer, and never to a smaller one or a multiple of that, even where the two lattices match, so it usually meets the face at many different sites. The work of adhesion is the work to part them, or twice the metal's surface energy if that is less. The contact angle follows from it by the Young–Dupré equation.", "method": "r²SCAN+rVV10 with PAW at 450 eV, in the DFT code. The learned potential PET-MAD searched for the face's reconstruction and the film's placing, and DFT relaxed the lowest that it found, with the ceramic's lower half held and the film's outer layers rigid. There is no dipole correction. Each material's crystal and surface energy, and an insulator's band edges, were calculated once beforehand, and aren't among this design's timed runs.", "check_against_measurements": {"summary": "The work of adhesion was compared with published wetting, mostly read at second hand (Harding 1970, Ogino 1973, Li 1992, Gladkikh 2015, and others). Nearly all is of liquid drops, whose works were divided by 0.78, the median ratio of the liquids' measured tensions to the calculated surface energies. On 46 pairs, changes were 0.73 J/m² off, against 0.84 for predicting none, but changes of substrate alone were no better than predicting none, and Fe, Co and Ni on silica came out about 1 J/m² too low. So the least change is supported only for a change of metal. A single contact angle, fitted to all pairs, does better, at 0.60. Pairs that reacted in the laboratory were left out, though some are allowed here, such as Ti on MgO. The angle was not scored, and the height and the barrier are unchecked. Three pairs that were found later, on Y₂O₃ and BaTiO₃, were missed by 0.4 to 0.6 J/m², and leave those figures nearly as they are. Only 16 of the listed crystals were compared, so the rest are unchecked, as are films of Sb, Bi and compounds.", "properties": {"work of adhesion": {"bar": "missed, with an error in a change of 0.73 J/m² where at most 0.45 was allowed, and 73% of signs right where 80% were needed", "least_change_taken_as_resolved": "0.8 J/m²"}}, "failed": {"a work of adhesion's change between two substrates": "an error in a change of 0.68 J/m², against a bar of 0.45 and 0.60 for predicting no change"}}, "warnings": ["There is no Hubbard U, and no spin unless the metal is a magnet, so electrons that pass to the oxide's cations are poorly described."], "work_of_adhesion_J_per_m2": 1.91, "work_to_part_J_per_m2": 1.91, "work_to_part_before_sides_relax_J_per_m2": 3.63, "work_to_part_by_PET_MAD_J_per_m2": 1.55, "given_back_as_sides_relax_J_per_m2": {"film": 0.34, "ceramic": 1.38}, "contact_angle_degrees": 109, "metal_surface_energy_J_per_m2": 2.86, "ceramic_surface_energy_mean_of_both_faces_J_per_m2": 1.17, "first_layer_above_highest_ceramic_atom_angstrom": 1.46, "first_layer_to_nearest_ceramic_atom": {"Ta–O": {"least_angstrom": 2.06, "mean_angstrom": 2.19, "film_atoms": 12, "film_atoms_near_the_least": 12, "near_means_within_angstrom": 0.35}, "Ta–Ta": {"least_angstrom": 2.73, "mean_angstrom": 3.31, "film_atoms": 12, "film_atoms_near_the_least": 5, "near_means_within_angstrom": 0.35}, "Ta–Y": {"least_angstrom": 3.15, "mean_angstrom": 3.47, "film_atoms": 12, "film_atoms_near_the_least": 7, "near_means_within_angstrom": 0.35}}, "in_the_top_angstrom_of_a_cell_of_the_bare_face": "4 O", "area_angstrom2": 92.4, "film_principal_strains": [0.0521, -0.0469], "angle_as_laid_between_film_shortest_in_plane_bond_and_face_shortest_repeat_degrees": 51.3, "k_mesh": [4, 2, 1], "electron_barrier_with_HSE06_edges_eV": 1.69, "ceramic_HSE06_gap_on_its_mesh_eV": 5.75, "barrier_range_over_the_middle_atoms_eV": 0.8, "barrier_definition": "The bulk's HSE06 conduction edge, lined up on the electrostatic potential at the slab's middle atoms, less the slab's r²SCAN+rVV10 Fermi level. The range is the span of those atoms' line-ups. That span is between single sites of a thin, relaxed slab, and isn't the mean's error. In 173 test designs the innermost atoms alone moved the mean by at most about 0.25 eV.", "bulk_HSE06_and_r2SCAN_edges_seconds_on_16_CPUs": 59, "crystals": ["YTaO₄ is indexed in P2/c, with a = 5.103 Å, b = 5.430 Å, c = 5.291 Å, β = 96.4°, as DFT relaxed it. It started from the Crystallography Open Database's entry 1535553, which PET-MAD relaxed first."], "structure_relaxed_by_PET_MAD": {"cell_angstrom": [[6.927, 0.0, 0.0], [-0.283, 13.339, 0.0], [0.0, 0.0, 28.271]], "elements": ["O", "O", "O", "O", "O", "O", "O", "O", "Ta", "Ta", "Y", "Y", "Y", "Y", "Ta", "Ta", "O", "O", "O", "O", "O", "O", "O", "O", "O", "O", "O", "O", "O", "O", "O", "O", "Ta", "Ta", "Y", "Y", "Y", "Y", "Ta", "Ta", "O", "O", "O", "O", "O", "O", "O", "O", "O", "O", "O", "O", "O", "O", "O", "O", "Ta", "Ta", "Y", "Y", "Y", "Y", "Ta", "Ta", "O", "O", "O", "O", "O", "O", "O", "O", "Ta", "Ta", "Ta", "Ta", "Ta", "Ta", "Ta", "Ta", "Ta", "Ta", "Ta", "Ta", "Ta", "Ta", "Ta", "Ta", "Ta", "Ta", "Ta", "Ta", "Ta", "Ta", "Ta", "Ta", "Ta", "Ta", "Ta", "Ta", "Ta", "Ta", "Ta", "Ta", "Ta", "Ta", "Ta", "Ta", "Ta", "Ta", "Ta", "Ta", "Ta", "Ta", "Ta", "Ta", "Ta", "Ta", "Ta", "Ta"], "positions_angstrom": [[5.484, 6.025, 5.5], [1.879, 12.694, 5.5], [2.38, 6.428, 5.918], [5.703, 13.097, 5.918], [4.481, 2.156, 5.817], [0.876, 8.826, 5.817], [0.356, 2.596, 6.27], [3.678, 9.265, 6.27], [4.143, 5.379, 6.612], [0.538, 12.049, 6.612], [2.456, 1.751, 6.638], [5.778, 8.42, 6.638], [0.614, 4.918, 6.705], [3.937, 11.588, 6.705], [5.84, 1.455, 6.784], [2.235, 8.125, 6.784], [2.725, 4.014, 6.606], [6.047, 10.684, 6.606], [5.454, 4.443, 7.593], [1.849, 11.113, 7.593], [0.782, 0.296, 7.666], [4.104, 6.965, 7.666], [4.092, 0.344, 7.735], [0.487, 7.014, 7.735], [5.765, 1.886, 8.756], [2.16, 8.555, 8.756], [2.425, 2.093, 8.892], [5.747, 8.762, 8.892], [0.94, 4.472, 8.924], [4.262, 11.142, 8.924], [3.652, 4.917, 9.601], [0.047, 11.587, 9.601], [4.082, 0.858, 9.661], [0.477, 7.528, 9.661], [5.743, 4.022, 9.783], [2.138, 10.692, 9.783], [0.618, 0.554, 9.878], [3.941, 7.224, 9.878], [2.25, 3.693, 9.996], [5.598, 10.401, 9.964], [6.056, 6.33, 10.09], [2.423, 12.975, 10.001], [5.466, 0.031, 10.601], [1.839, 6.812, 10.78], [4.021, 2.577, 10.68], [0.394, 9.201, 10.749], [0.579, 2.624, 10.951], [3.879, 9.368, 10.954], [2.165, 4.152, 12.006], [5.535, 10.87, 11.947], [5.834, 4.286, 12.248], [2.24, 11.066, 12.263], [0.803, -0.122, 12.055], [4.473, 6.746, 12.185], [3.656, 0.492, 12.432], [0.118, 7.496, 13.423], [0.45, 3.232, 12.985], [3.866, 10.038, 12.856], [2.427, 6.3, 12.933], [5.413, 13.038, 12.834], [3.861, 2.795, 12.885], [0.477, 9.695, 12.936], [5.777, 6.035, 13.357], [1.931, 12.97, 13.245], [5.862, 1.894, 13.397], [2.717, 8.554, 13.408], [1.771, 1.798, 13.455], [5.36, 9.422, 14.076], [0.703, 5.008, 14.013], [3.917, 11.724, 14.028], [3.941, 4.927, 14.137], [0.401, 11.613, 14.247], [6.732, 12.898, 15.877], [8.408, 15.096, 15.509], [6.464, 8.342, 15.58], [8.303, 10.654, 15.888], [10.252, 12.97, 15.847], [5.143, 15.142, 15.513], [6.856, 4.015, 15.861], [8.298, 6.24, 15.93], [9.85, 8.452, 15.525], [4.756, 10.597, 15.775], [10.31, 3.904, 15.88], [4.748, 6.218, 15.868], [4.885, 12.9, 18.094], [6.59, 15.111, 18.065], [4.867, 8.448, 18.03], [6.592, 10.653, 18.051], [8.365, 12.9, 18.089], [10.066, 15.108, 18.054], [5.047, 3.98, 18.109], [6.673, 6.237, 18.095], [8.327, 8.449, 18.056], [10.08, 10.658, 18.095], [8.506, 3.969, 18.122], [10.11, 6.23, 18.127], [6.573, 12.894, 20.441], [8.258, 15.118, 20.441], [6.667, 8.448, 20.441], [8.352, 10.671, 20.441], [10.037, 12.894, 20.441], [4.794, 15.118, 20.441], [6.762, 4.002, 20.441], [8.446, 6.225, 20.441], [10.131, 8.448, 20.441], [4.888, 10.671, 20.441], [10.225, 4.002, 20.441], [4.983, 6.225, 20.441], [4.841, 12.894, 22.771], [6.526, 15.118, 22.771], [4.936, 8.448, 22.771], [6.62, 10.671, 22.771], [8.305, 12.894, 22.771], [9.99, 15.118, 22.771], [5.03, 4.002, 22.771], [6.715, 6.225, 22.771], [8.399, 8.448, 22.771], [10.084, 10.671, 22.771], [8.494, 4.002, 22.771], [10.178, 6.225, 22.771]]}, "structure_relaxed_by_DFT": {"cell_angstrom": [[6.927, 0.0, 0.0], [-0.283, 13.339, 0.0], [0.0, 0.0, 28.271]], "elements": ["O", "O", "O", "O", "O", "O", "O", "O", "Ta", "Ta", "Y", "Y", "Y", "Y", "Ta", "Ta", "O", "O", "O", "O", "O", "O", "O", "O", "O", "O", "O", "O", "O", "O", "O", "O", "Ta", "Ta", "Y", "Y", "Y", "Y", "Ta", "Ta", "O", "O", "O", "O", "O", "O", "O", "O", "O", "O", "O", "O", "O", "O", "O", "O", "Ta", "Ta", "Y", "Y", "Y", "Y", "Ta", "Ta", "O", "O", "O", "O", "O", "O", "O", "O", "Ta", "Ta", "Ta", "Ta", "Ta", "Ta", "Ta", "Ta", "Ta", "Ta", "Ta", "Ta", "Ta", "Ta", "Ta", "Ta", "Ta", "Ta", "Ta", "Ta", "Ta", "Ta", "Ta", "Ta", "Ta", "Ta", "Ta", "Ta", "Ta", "Ta", "Ta", "Ta", "Ta", "Ta", "Ta", "Ta", "Ta", "Ta", "Ta", "Ta", "Ta", "Ta", "Ta", "Ta", "Ta", "Ta", "Ta", "Ta"], "positions_angstrom": [[5.484, 6.025, 5.5], [1.879, 12.694, 5.5], [2.38, 6.428, 5.918], [5.703, 13.097, 5.918], [4.481, 2.156, 5.817], [0.876, 8.826, 5.817], [0.356, 2.596, 6.27], [3.678, 9.265, 6.27], [4.143, 5.379, 6.612], [0.538, 12.049, 6.612], [2.456, 1.751, 6.638], [5.778, 8.42, 6.638], [0.614, 4.918, 6.705], [3.937, 11.588, 6.705], [5.84, 1.455, 6.784], [2.235, 8.125, 6.784], [2.725, 4.014, 6.606], [6.047, 10.684, 6.606], [5.454, 4.443, 7.593], [1.849, 11.113, 7.593], [0.782, 0.296, 7.666], [4.104, 6.965, 7.666], [4.092, 0.344, 7.735], [0.487, 7.014, 7.735], [5.765, 1.886, 8.756], [2.16, 8.555, 8.756], [2.425, 2.093, 8.892], [5.747, 8.762, 8.892], [0.94, 4.472, 8.924], [4.262, 11.142, 8.924], [3.652, 4.917, 9.601], [0.047, 11.587, 9.601], [4.082, 0.858, 9.661], [0.477, 7.528, 9.661], [5.743, 4.022, 9.783], [2.138, 10.692, 9.783], [0.618, 0.554, 9.878], [3.941, 7.224, 9.878], [2.247, 3.691, 10.007], [5.591, 10.393, 9.988], [6.06, 6.322, 10.07], [2.413, 12.976, 9.966], [5.468, 0.007, 10.56], [1.846, 6.788, 10.72], [4.023, 2.576, 10.673], [0.399, 9.209, 10.733], [0.579, 2.634, 10.91], [3.928, 9.355, 10.948], [2.165, 4.156, 11.98], [5.541, 10.9, 11.956], [5.813, 4.287, 12.245], [2.279, 11.068, 12.207], [0.765, -0.144, 12.031], [4.408, 6.7, 12.114], [3.664, 0.494, 12.359], [0.162, 7.425, 13.086], [0.452, 3.215, 12.974], [3.872, 10.054, 12.875], [2.383, 6.308, 12.897], [5.374, 13.049, 12.816], [3.882, 2.837, 12.883], [0.519, 9.672, 12.929], [5.786, 6.082, 13.273], [1.909, 13.009, 13.2], [5.88, 1.884, 13.296], [2.764, 8.544, 13.332], [1.775, 1.78, 13.371], [5.442, 9.443, 14.057], [0.675, 5.003, 13.987], [3.84, 11.75, 14.088], [3.803, 4.903, 14.167], [0.634, 11.596, 14.262], [6.784, 12.879, 15.834], [8.405, 15.066, 15.443], [6.487, 8.395, 15.653], [8.37, 10.551, 15.922], [10.305, 13.034, 15.845], [5.185, 15.12, 15.455], [6.851, 3.981, 15.794], [8.284, 6.263, 15.879], [9.897, 8.399, 15.48], [4.814, 10.625, 15.751], [10.359, 3.792, 15.86], [4.776, 6.182, 15.807], [4.943, 12.903, 18.052], [6.639, 15.078, 18.007], [4.895, 8.426, 17.992], [6.612, 10.642, 18.034], [8.404, 12.895, 18.027], [10.099, 15.096, 17.994], [5.112, 3.938, 18.081], [6.694, 6.225, 18.046], [8.372, 8.43, 18.004], [10.143, 10.648, 18.065], [8.528, 3.942, 18.032], [10.154, 6.205, 18.05], [6.613, 12.869, 20.366], [8.297, 15.092, 20.366], [6.707, 8.422, 20.366], [8.392, 10.646, 20.366], [10.076, 12.869, 20.366], [4.834, 15.092, 20.366], [6.801, 3.976, 20.366], [8.486, 6.199, 20.366], [10.171, 8.422, 20.366], [4.928, 10.646, 20.366], [10.265, 3.976, 20.366], [5.022, 6.199, 20.366], [4.881, 12.869, 22.697], [6.566, 15.092, 22.697], [4.975, 8.422, 22.697], [6.66, 10.646, 22.697], [8.345, 12.869, 22.697], [10.029, 15.092, 22.697], [5.07, 3.976, 22.697], [6.754, 6.199, 22.697], [8.439, 8.422, 22.697], [10.124, 10.646, 22.697], [8.533, 3.976, 22.697], [10.218, 6.199, 22.697]]}, "run_times": ["search of a film's placings with PET-MAD (120 atoms): 117 s on 16 vCPUs (AMD EPYC).", "r²SCAN+rVV10 relaxation of a slab, 5 runs (48 to 120 atoms): 36 to 775 s each on 16 vCPUs (AMD EPYC, Intel Xeon).", "r²SCAN+rVV10 levels of a slab (120 atoms): 69 s on 16 vCPUs (AMD EPYC)."]}